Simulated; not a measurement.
{"formula": "NaNbO3", "space_group": "Pbcm", "property": "the gap and the moments in HISS, a hybrid with two range separations", "method": {"name": "a middle-range hybrid, starting from the crystal as relaxed in r²SCAN", "program": "dft", "run_in": "HISS", "in_general": "HISS has exact exchange only at middle range (Lucero et al., 2012). Spin–orbit coupling and zero-point motion are left out. Allowing for those, in our tests it usually beat HSE06 in main-group semiconductors above 1.5 eV (tetrahedral ones mostly within 0.3), copper and silver halides, and wide-gap ionic crystals, though there it stays too narrow. Narrower gaps were too wide, and transition-metal oxides' by up to 3 eV. The DFT code gives the levels and the moments, and our own scripts find the band edges among them.", "caveats": ["The authors of HISS fitted its three parameters partly to the band gaps of a small set of solids, and this crystal may have been among them."]}, "notes": ["The DFT code calculated the crystal as relaxed in r²SCAN, with no atom moved, in HISS, which has exact exchange only at middle range, on PBE: at most 36%, where two electrons are 0.8 Å apart, and none where they meet or are far apart."], "structure": {"cell": {"a": 5.503, "b": 5.579, "c": 15.452}, "sites": [["Na", "4c", 0.2582, 0.25, 0], ["Na", "4d", 0.2598, 0.2034, 0.25], ["Nb", "8e", 0.2438, 0.724, 0.1252], ["O", "4c", 0.6827, 0.25, 0], ["O", "4d", 0.1812, 0.7752, 0.25], ["O", "8e", 0.0411, 0.0449, 0.1079], ["O", "8e", 0.4579, 0.0337, 0.6428]], "relaxed_in": "r²SCAN", "starting_structure": "a measured one from the Crystallography Open Database"}, "values": {"band_gap_by_HISS_in_eV": 4.6, "excess_of_the_least_direct_gap_over_the_band_gap_by_HISS_in_eV": 0}, "notes_on_the_results": {"notes": ["Band gap (HISS): 4.60 eV, direct, at Γ. r²SCAN's own gap is 2.91 eV, and direct."]}, "run_times": {"this_calculation": ["HISS single point with band energies (40 atoms, 18 k-points, bands at 9 k-points): 32 min on 16 vCPUs (Intel Xeon)."]}}